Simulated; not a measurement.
{"formula": "YRh2Ga3", "space_group": "Cmcm", "property": "Bader charges", "method": {"name": "r²SCAN, with Bader's analysis of the density", "program": "our DFT code", "known_error": "In our tests on over 100 crystals, our DFT code's and VASP's mean charges of an element differed by 0.01 e in the median, and by about 0.3 e at most, in perchlorates, where our DFT code's match a calculation with all the electrons."}, "notes": ["Sites are numbered by element in the order of the structure's list, and are given only where an element's atoms differ by 0.05 e or more.", "A Bader charge is not an oxidation state: in a salt it's usually smaller, and in an alloy it also counts how the atoms share the space.", "Our own script averages the atoms' charges, and gives any maximum of the density on a bond between two like atoms of a non-metal or metalloid to those atoms.", "Electrons between the atoms, as in an electride, count as an atom's unless the density has a maximum there."], "structure": {"cell": {"a": 9.279, "b": 7.853, "c": 5.65}, "sites": [["Y", "4c", 0, 0.1424, 0.25], ["Rh", "8e", 0.278, 0, 0], ["Ga", "4c", 0, 0.5214, 0.25], ["Ga", "8g", 0.1663, 0.7797, 0.25]], "relaxed_in": "r²SCAN", "starting_structure": "a calculated one from the Alexandria database"}, "values": {"mean_charges_e": {"Y": 1.71, "Rh": -0.98, "Ga": 0.08}, "charges_of_unlike_sites_e": {"Ga1": 0.17, "Ga2": 0.04}, "mean_basin_volumes_Å3": {"Y": 16.1, "Rh": 19.8, "Ga": 15.7}}, "ground_state": {"method": "r²SCAN", "program": "our DFT code", "energy_above_hull_meV_per_atom": 46, "magnetic_order": "none"}, "run_times": {"this_property": ["Our DFT code, r²SCAN single point with Bader charges (12 atoms, 420 k-points): 62 s on 4 vCPUs (Intel Xeon)."]}}